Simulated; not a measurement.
{"formula": "La2MoO6", "space_group": "I-42m", "property": "phonon spectrum", "method": {"name": "harmonic phonons by finite displacements in r²SCAN", "program": "Our DFT code for the forces and phonopy 4.13 for the interpolation, with our own scripts for the force constants and sums", "known_error": "In our tests of r²SCAN, 11 of 136 crystals with a measured structure had an imaginary mode, and in 7 crystals whose lowest mode was at 20i to 73i cm⁻¹, VASP's lay within 9 cm⁻¹ of it."}, "notes": ["The force constants are from frozen waves at 10 distinct wavevectors, on a superlattice that is at least 12 Å across.", "The LO–TO splitting is from Born charges and ε∞ found by perturbation theory in our DFT code with r²SCAN.", "The optical frequencies at Γ are without the shift of the longitudinal modes.", "The zone's boundary is listed only where a wave doubles the cell.", "The dispersion's lines are in the reciprocal axes of the conventional cell, and run from Γ up to the wave that doubles the primitive cell. At ζ = 0 the longitudinal modes have their shift for that direction.", "A negative frequency is an imaginary one.", "Wavevectors q are in the reciprocal axes of the conventional cell.", "The remaining notes are on the crystal's structure and ground state.", "A real form can lie above another if it is made at high pressure or temperature. DFT can also misrank two forms, as r²SCAN puts rutile above anatase, and hcp Co above bcc.", "In a wide-gap oxide of Ti, V, Nb, Ta, Mo or W, the gap in r²SCAN is typically 0 to 15% below the measured edge of absorption, by our tests."], "caution": "Some of these results are doubtful; see the notes after them.", "values": {"has_imaginary_modes": true, "most_imaginary_frequency_cm-1": -93, "most_imaginary_at": "q = (1/2, 1/2, 0)", "highest_frequency_cm-1": 967, "optical_frequencies_at_gamma_cm-1": [48, 48, 104, 104, 140, 140, 164, 190, 199, 256, 256, 276, 276, 276, 308, 337, 347, 380, 380, 401, 798, 798, 881, 954], "highest_longitudinal_frequency_at_gamma_cm-1": 967, "frequencies_at_zone_boundary_cm-1": {"q = (1/2, 1/2, 0)": [-93, -18, 15, 105, 110, 116, 141, 141, 158, 175, 203, 207, 228, 257, 264, 264, 265, 297, 338, 340, 348, 490, 500, 827, 827, 841, 950], "q = (1/2, 0, 1/2)": [-28, 68, 77, 88, 105, 110, 126, 141, 148, 166, 186, 190, 269, 292, 295, 300, 317, 326, 327, 332, 334, 439, 440, 817, 845, 880, 947], "q = (0, 0, 1)": [-27, -27, 51, 51, 113, 113, 114, 116, 134, 134, 180, 241, 253, 253, 278, 278, 288, 311, 332, 346, 380, 380, 487, 798, 798, 954, 967]}, "dispersion_cm-1": {"(ζ, 0, 0)": {"ζ = 0": [0, 0, 0, 48, 56, 104, 105, 140, 148, 164, 190, 199, 256, 256, 276, 276, 308, 337, 347, 380, 380, 401, 417, 798, 881, 889, 954], "ζ = 1/2": [-29, 70, 74, 89, 106, 115, 118, 139, 156, 160, 185, 192, 275, 281, 295, 313, 314, 321, 327, 333, 334, 439, 440, 817, 845, 880, 947], "ζ = 1": [-27, -27, 51, 51, 113, 113, 114, 116, 134, 134, 180, 241, 253, 253, 278, 278, 288, 311, 332, 346, 380, 380, 487, 798, 798, 954, 967]}, "(ζ, ζ, 0)": {"ζ = 0": [0, 0, 0, 48, 56, 104, 105, 140, 148, 164, 190, 199, 256, 256, 276, 276, 308, 337, 347, 380, 380, 401, 417, 798, 881, 889, 954], "ζ = 1/4": [15, 65, 77, 80, 87, 112, 132, 133, 139, 160, 179, 197, 249, 264, 285, 288, 309, 327, 328, 332, 342, 455, 468, 812, 843, 879, 950], "ζ = 1/2": [-93, -18, 15, 105, 110, 116, 141, 141, 158, 175, 203, 207, 228, 257, 264, 264, 265, 297, 338, 340, 348, 490, 500, 827, 827, 841, 950]}, "(0, 0, ζ)": {"ζ = 0": [0, 0, 0, 48, 48, 104, 104, 140, 140, 190, 199, 209, 256, 256, 276, 276, 276, 311, 337, 347, 380, 380, 487, 798, 798, 954, 967], "ζ = 1/2": [-20, -20, 50, 50, 59, 108, 108, 138, 138, 164, 185, 231, 255, 255, 277, 277, 282, 311, 335, 346, 380, 380, 487, 798, 798, 954, 967], "ζ = 1": [-27, -27, 51, 51, 113, 113, 114, 116, 134, 134, 180, 241, 253, 253, 278, 278, 288, 311, 332, 346, 380, 380, 487, 798, 798, 954, 967]}}, "density_of_states": {"bin_width_cm-1": 50, "percent_of_modes": [4, 11, 14, 12, 2, 14, 16, 3, 3, 4, 0, 0, 0, 0, 0, 0, 6, 4, 2, 2], "percent_imaginary": 2.0}, "mean_frequency_cm-1": null, "zero_point_energy_meV_per_atom": null, "vibrational_entropy_J_per_K_mol_atoms": null, "isochoric_heat_capacity_J_per_K_mol_atoms": null}, "structure": {"cell": {"a": 4.289, "c": 16.211}, "sites": [["La", "4e", 0, 0, 0.3202], ["Mo", "2a", 0, 0, 0], ["O", "4d", 0, 0.5, 0.25], ["O", "8i", 0.231, 0.231, 0.0662]], "relaxed_in": "r²SCAN", "starting_structure": "a calculated one from the Materials Project"}, "ground_state": {"method": "r²SCAN", "program": "our DFT code", "energy_above_hull_meV_per_atom": 84, "magnetic_order": "none"}, "notes_on_the_results": {"notes": ["There are imaginary modes at 6 of the 10 wavevectors that were calculated. The lowest calculated mode is 93i cm⁻¹ at q = (1/2, 1/2, 0). It has 100% of its kinetic energy on O, and moves the atoms mostly perpendicular to c. O moves furthest. So the crystal would distort at 0 K, unless zero-point motion prevents it. Heat can make such a structure stable, which harmonic phonons can't show.", "The sums over the modes don't count as values, since they need every mode to be real. With every imaginary mode, which is 2.0% of all, taken as a real one of the same size, the sums over the zone give a mean frequency of 315 cm⁻¹, a zero-point energy of 58.6 meV per atom, and at 298 K an entropy of 26.6 and a heat capacity of 20.0 J/(K·mol of atoms). The lowest gap in the spectrum runs from 500 to 798 cm⁻¹.", "The remaining notes are on the crystal's structure and ground state.", "The crystal lies 84 meV per atom above another structure of this formula, one from the Materials Project in space group I4_1/acd."]}, "run_times": {"this_property": ["Our DFT code, r²SCAN single point, 11 runs (9 atoms, 128 k-points): 13 to 33 s each on 4 vCPUs, summing to 4.4 min.", "Our DFT code, r²SCAN single point, 75 runs: from 9 s (18 atoms, 64 k-points) to 35 s (36 atoms, 32 k-points) on 16 vCPUs (AMD EPYC), summing to 25 min.", "Our DFT code, r²SCAN DFPT permittivity and Born charges with their ground state (9 atoms, 64 k-points, further k-points of its own for the field's response): 15 s on 4 vCPUs (AMD EPYC).", "phonopy, phonon spectrum and thermal properties from given force constants (9 atoms): 4 s on 4 vCPUs (AMD EPYC).", "phonopy, phonon density of states from given force constants (9 atoms): 3 s on 4 vCPUs (AMD EPYC).", "phonopy, phonon dispersion from given force constants (9 atoms): 2 s on 4 vCPUs (AMD EPYC).", "Together these used 6.9 vCPU-hours."]}}